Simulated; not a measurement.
{"formula": "La3Ga", "space_group": "Pm-3m", "property": "optical response and colour of a metal", "method": {"name": "r²SCAN", "program": "dft", "known_error": "In our tests on 21 metals, its reflectance near 633 nm missed the measured one by 4 percentage points in the median, but by 19 to 28 in copper, TiN and AuAl₂, and in an earlier test by 38 in VN."}, "notes": ["The spectrum is that of independent particles, without local fields or spin–orbit coupling. The free electrons' damping isn't calculated, but taken as 0.1 eV. The transitions between bands are smeared by 0.1 eV, and their lifetimes, which would smooth peaks and dips, are left out.", "A reflectance is a flat surface's at normal incidence, and the colour is that of its mirror reflection in daylight. They and ε are means over polarisations. The film is free-standing and has that mean ε, and the sunlight is AM1.5G. The sphere is far smaller than the wavelength, and a value for a range is a mean over photon energy.", "r²SCAN misplaces the f levels of La, so the transitions from or to them are unreliable.", "The lowest plasmon is taken as the first energy at which ε₁ rises through zero with an ε₂ under 2, or under 5 if that zero is sharp. The strongest peak of energy loss can lie far higher. Over 8 eV ε₁ often grazes zero, so the plasmon can be many eV wide, and another zero could have counted. Its energy hasn't been tested against measurement.", "The remaining notes are on the crystal's structure and ground state.", "A real form can lie above another if it is made at high pressure or temperature. DFT can also misrank two forms, as r²SCAN puts rutile above anatase, and hcp Co above bcc."], "values": {"unscreened_plasma_energy_of_free_electrons_eV": 4.2, "lowest_plasmon_eV": 10.24, "interband_onset_eV": null, "reflectance_percent": {"450 nm": 68, "550 nm": 71, "633 nm": 69, "650 nm": 68}, "permittivity_at_633_nm": {"ε1": -13, "ε2": 32}, "interband_ε2": {"0.5 eV": 55, "0.75 eV": 40, "1 eV": 49, "1.25 eV": 43, "1.5 eV": 35, "2 eV": 30, "3 eV": 9.0, "5 eV": 6.3}, "plasmonic_quality_−ε1/ε2_at_633_nm": 0.42, "colour_CIELAB": {"L*": 87, "a*": -1, "b*": 2, "C*": 2}, "sunlight_absorbed_by_an_opaque_piece_percent": 32, "daylight_through_a_10_nm_film_percent": 17, "absorption_of_a_small_sphere_in_water_um2_per_um3": {"400 to 700 nm": 14, "700 to 1350 nm": 3.6}, "mean_interband_ε2_from_800_to_2500_nm": 43}, "structure": {"cell": {"a": 4.933}, "sites": [["La", "3c", 0, 0.5, 0.5], ["Ga", "1a", 0, 0, 0]], "relaxed_in": "r²SCAN", "starting_structure": "a calculated one from the Materials Project"}, "ground_state": {"method": "r²SCAN", "program": "dft", "energy_above_hull_meV_per_atom": 72, "magnetic_order": "none"}, "notes_on_the_results": {"notes": ["The mean ε₁ first rises through zero at 0.83 eV, but with an ε₂ of 44 that is too damped to count as a plasmon. The lowest zero that is sharp, or has little loss, is the plasmon at 10.24 eV.", "Up to 8 eV, the mean ε₂ of the transitions between bands has a local peak of 10 at 4.2 eV. It is already over 1 at 0.3 eV, the lowest energy that is looked at, so no onset is given. A clear window, in which it stays under 1 just above the plasmon, is looked for only where the plasmon lies under 5 eV.", "Between 0.5 and 5 eV, a small sphere of it in water absorbs with its most prominent peak at 3.66 eV, where its cross-section for each volume is 60 μm² per μm³ and ε is −3.2 + 6.6i. By 5 eV that cross-section has risen further, to 84. The sphere's plasmon needs ε₁ near −3.5 and a small ε₂.", "The remaining notes are on the crystal's structure and ground state.", "The crystal lies 72 meV per atom above another structure of this formula, one from our own calculations in space group P2_1/c."]}, "run_times": {"this_property": ["r²SCAN single point with independent-particle optics (4 atoms, 500 k-points, 70 empty bands): 1.8 min on 4 vCPUs (AMD EPYC)."]}}